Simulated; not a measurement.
{"formula": "MgIn6Sn5", "space_group": "Cmmm", "property": "optical response and colour of a metal", "method": {"name": "r²SCAN", "program": "dft", "known_error": "In our tests on 21 metals, its reflectance near 633 nm missed the measured one by 4 percentage points in the median, but by 19 to 28 in copper, TiN and AuAl₂, and in an earlier test by 38 in VN."}, "notes": ["The spectrum is that of independent particles, without local fields or spin–orbit coupling. The free electrons' damping isn't calculated, but taken as 0.1 eV. The transitions between bands are smeared by 0.1 eV, and their lifetimes, which would smooth peaks and dips, are left out.", "A reflectance is a flat surface's at normal incidence, and the colour is that of its mirror reflection in daylight. They and ε are means over polarisations. The film is free-standing and has that mean ε, and the sunlight is AM1.5G. The sphere is far smaller than the wavelength, and a value for a range is a mean over photon energy.", "The lowest plasmon is taken as the first energy at which ε₁ rises through zero with an ε₂ under 2, or under 5 if that zero is sharp. The strongest peak of energy loss can lie far higher. Over 8 eV ε₁ often grazes zero, so the plasmon can be many eV wide, and another zero could have counted. Its energy hasn't been tested against measurement.", "The remaining notes are on the crystal's structure and ground state.", "r²SCAN puts grey tin, the reference for Sn, about 0.1 eV per atom too far below white tin, the metal (against the real difference in Mehl et al., arXiv:2010.07168). So a metal's formation energy can be about 0.1 eV too high for each Sn atom, as our fit to measured intermetallics also finds, with a wide scatter. That changes its energy above the hull only where elemental Sn is a competing phase."], "structure": {"cell": {"a": 4.436, "b": 14.649, "c": 9.673}, "sites": [["Mg", "2a", 0, 0, 0], ["In", "4l", 0, 0.5, 0.247], ["In", "8n", 0, 0.1663, 0.2441], ["Sn", "2d", 0, 0, 0.5], ["Sn", "4i", 0, 0.3418, 0], ["Sn", "4j", 0, 0.3344, 0.5]], "relaxed_in": "r²SCAN", "starting_structure": "a calculated one from the Alexandria database"}, "values": {"unscreened_plasma_energy_of_free_electrons_eV": 7.93, "least_unscreened_plasma_energy_over_polarisations_eV": 7.64, "polarisation_of_plasmon_and_onset": "none, as they are those of the mean ε", "lowest_plasmon_eV": 12.03, "interband_onset_eV": null, "reflectance_percent": {"450 nm": 88, "550 nm": 88, "633 nm": 88, "650 nm": 87}, "permittivity_at_633_nm": {"ε1": -42, "ε2": 21}, "interband_ε2": {"0.5 eV": 201, "0.75 eV": 108, "1 eV": 67, "1.25 eV": 47, "1.5 eV": 38, "2 eV": 19, "3 eV": 6.0, "5 eV": 1.3}, "plasmonic_quality_−ε1/ε2_at_633_nm": 2.0, "colour_CIELAB": {"L*": 95, "a*": 0, "b*": 0, "C*": 0}, "sunlight_absorbed_by_an_opaque_piece_percent": 12, "daylight_through_a_10_nm_film_percent": 12, "width_of_hyperbolic_range_eV": 0.0, "absorption_of_a_small_sphere_in_water_um2_per_um3": {"400 to 700 nm": 4.1, "700 to 1350 nm": 1.1}, "mean_interband_ε2_from_800_to_2500_nm": 81}, "ground_state": {"method": "r²SCAN", "program": "dft", "energy_above_hull_meV_per_atom": 113, "magnetic_order": "none"}, "notes_on_the_results": {"notes": ["The free electrons' plasma energy is 7.93 eV (7.6 along a, 7.9 along b and 8.3 along c). With the transitions between bands, the lowest plasmon lies at 12.03 eV, where the mean ε₁ rises through zero and ε₂, with the free electrons' part, is 0.11.", "The mean ε₂ of the transitions between bands is already over 1 at 0.3 eV, the lowest energy that is looked at, so no onset is given. A clear window, in which it stays under 1 just above the plasmon, is looked for only where the plasmon lies under 5 eV.", "At 633 nm, depending on the polarisation, it reflects 85% along a, 88% along b and 89% along c, a contrast of 3 points by the unrounded values.", "The absorption of a small sphere of it in water has no strong, clear peak between 0.5 and 5 eV, but rises to 62 μm² per μm³ by 5 eV. The sphere's plasmon needs ε₁ near −3.5 and a small ε₂."]}, "run_times": {"this_property": ["r²SCAN single point with independent-particle optics (12 atoms, 240 k-points, 120-point k-mesh for the optics, 169 bands, k·p interpolation between the k-points): 3.5 min on 4 vCPUs (AMD EPYC)."]}}